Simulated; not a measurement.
{"formula": "Ag3TaS4", "space_group": "P-43m", "property": "point defect", "of": {"defect": "Sr on Ag's site"}, "method": {"name": "r²SCAN+rVV10 supercell at one k-point, searched from several starting structures in PBEsol, corrected for its size, and set against HSE06's band edges", "program": "VASP 6.6.1, with our DFT code for the band edges and the permittivity, and pydefect 0.10.1 for the correction"}, "notes": ["Charges from +1 to −1 were calculated, in a supercell of 48 atoms whose images lie 10.4 Å apart. There, at one mean-value k-point, away from Γ, VASP relaxed 13 defect structures with PBEsol, and then, with r²SCAN+rVV10, the best at each charge that the defect held. A relaxation stops, often at its first step in the second functional, once it is predicted to gain under 4 meV more in the first or 8 meV in the second, and that gain is counted. One that runs out of steps may have up to 50 meV left. The size correction (after Kumagai and Oba) uses a static permittivity of 4.9.", "The remaining notes are on the crystal's structure and ground state.", "r²SCAN+rVV10 puts Cu's and Ag's filled d levels too high, so such a compound's gap is typically 0.6 to 1.1 eV too narrow, and can close."], "caution": "Some of these results are doubtful; see the notes after them.", "values": {"stable_charges": null, "transition_levels": null, "formation_energy_with_fermi_level_at_valence_band_top_eV": null, "formation_energy_with_fermi_level_in_mid_gap_eV": null}, "structure": {"cell": {"a": 6.015}, "sites": [["Ag", "3c", 0, 0.5, 0.5], ["Ta", "1b", 0.5, 0.5, 0.5], ["S", "4e", 0.2762, 0.2762, 0.2762]], "relaxed_in": "r²SCAN+rVV10", "starting_structure": "a calculated one, made by putting other elements into a structure from the Materials Project or the Crystallography Open Database and relaxing it with the learned potential PET-OMat"}, "ground_state": {"method": "r²SCAN+rVV10", "program": "our DFT code", "energy_above_hull_meV_per_atom": 34, "magnetic_order": "none"}, "notes_on_the_results": {"notes": ["The band edges are HSE06's, by our DFT code, 2.8 eV apart. Aligned by the mean electrostatic potential, HSE06's valence-band top lies 0.41 eV below r²SCAN+rVV10's, and its conduction-band bottom 0.36 eV above r²SCAN+rVV10's, whose gap is 2.01 eV with the supercell's settings. These values leave out spin–orbit coupling, which narrows the ground state's gap by 0.05 eV. Unless it is said below, a deep level stays put while those edges move, so its depth changes by that edge's shift.", "The defect's levels aren't settled, since at a charge of 0 the whole cell rearranged. Started from the same rearrangement, the perfect supercell gains nothing that matters in PBEsol, so the rearrangement is the defect's own, and reaches too far for this cell.", "The study goes on without counting those runs of the defect, so none of the numbers below is settled. As the Fermi level rises through the gap, the defect's charge goes from +1 to 0. (+1/0) lies 2.14 eV above the valence-band top and 0.64 eV below the conduction-band bottom: its electron traps itself on a single Ta (one with 4 S neighbours), though it is at the point of spreading. That comes from the closed shell's own orbital, counted from the band edge, which avoids the self-interaction that spreads such a carrier. This level moves with that edge, so HSE06's shift is no part of its depth. In our tests an electron that spreads this far over its neighbours came out up to 1 eV deeper than in HSE06, where that charge often wasn't stable.", "At a charge of +1, it has 5 S at 2.81 to 3.14 Å, where Ag had 4 S at 2.53 Å and 2 Ta at 3.01 Å (of which 2 Ta are now 3.45 to 4.50 Å away and 1 S is now 4.58 Å away), and lies 2.6 Å off the site. At a charge of 0 the defect has the trapped electron. 45% of its orbital is on one Ta, with 18% in all on two S and 6% on another Ta, up to 6.0 Å away. The first Ta's 4 bonds to S, of 2.31 to 2.34 Å, change by between −0.01 and +0.12 Å.", "Formation energy, not settled: 1.76 eV with the Fermi level in mid-gap (0.37 eV at the valence-band top and 2.51 eV at the conduction-band bottom), under the conditions of growth that favour the defect most, with chemical potentials, counted from the elements at 0 K, of −4.72 eV for Sr and 0.00 eV for Ag, in equilibrium with elemental Ag, solid Ag₂S from the Materials Project, solid AgTaS₃ from the Materials Project and solid Sr₁₇Ta₁₀S₄₂ from the Materials Project. These energies put the crystal 34 meV per atom above its competing phases of other formulas, so it is taken as level with them, which narrows the chemical potentials' range or fixes them.", "At a charge of 0 the defect can capture a hole from the valence-band top, which frees 2.14 eV. Its luminescence isn't settled, since its levels aren't, so these numbers are only for information. The atoms then move, by 4.4 amu^½ Å in mass-weighted distance, and give 0.45 eV to phonons, so the emission peaks at 1.69 eV. Of that relaxation, 0.03 eV is the correction for the cell's size, mostly for the ions' polarisation beyond it. The motion and its forces are only those within the cell. By the forces that set off that motion, the phonons' mean energy is 33 meV, and so the Huang–Rhys factor is 14. That makes the band 0.29 eV wide at half its height in the cold, and 0.38 eV at 300 K. The two states' parabolas cross 1.6 eV up, which is the classical barrier to capture without light. Any error in HSE06's gap passes into these energies.", "These further numbers aren't settled. A state at a charge of 0 isn't counted, since the whole cell rearranged. If it is counted, then by r²SCAN+rVV10's own states, at +1, 0 and −1, without the trapped one, (+1/0) lies 0.18 eV below the conduction-band bottom. A carrier in a wide orbital is counted from its band edge there, and moves with it from r²SCAN to HSE06. The energy of so spread an electron depends on the cell. At its one k-point, the perfect crystal's lowest empty level lies 0.22 eV above the conduction-band bottom.", "At a charge of +1 it has moved so far that it is really an interstitial beside a vacancy. Only the nearest neighbours are listed, so longer bonds may be left out."], "on_the_method": {"known_error": "Twenty donors' levels were 0.15 eV from measured ones on average, but the seven deeper than 0.1 eV were 0.4 off and the worst 1.4; formation energies were 0.5 eV off for Schottky and Frenkel pairs, nearly all in halides, and a like calculation of neutral oxygen vacancies was 0.8 eV off."}}, "run_times": {"this_property": ["Our DFT code, r²SCAN single point, 2 runs (8 atoms): 7 s (54 k-points) and 8 s (256 k-points) on 4 vCPUs (AMD EPYC).", "Our DFT code, r²SCAN single point with band energies, 3 runs (8 atoms, 54 k-points): from 7 s (bands at 6 k-points) to 11 s (bands at 4 k-points) on 4 vCPUs, summing to 26 s.", "Our DFT code, HSE06 single point with band energies (8 atoms, 54 k-points, bands at 2 k-points): 42 s on 16 vCPUs (AMD EPYC).", "Our DFT code, r²SCAN single point with band energies (8 atoms, 5×5×5 k-mesh, bands at 4 k-points): 6 s on 4 vCPUs (AMD EPYC).", "Our DFT code, r²SCAN DFPT Γ-point phonons, permittivity and Born charges with their ground state (8 atoms, 5×5×5 k-mesh, further k-points of its own for the field's response): 24 s on 16 vCPUs (AMD EPYC).", "pydefect, finite-size charge corrections, 17 runs: 2 to 3 s each on 4 vCPUs, summing to 41 s.", "Its runs, timed or not, include those on the perfect crystal, and any on an element, but not those behind its hull of competing phases."]}}